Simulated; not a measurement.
{"formula": "YMg8Zn4", "space_group": "I4/mmm", "property": "relaxed structure and formation energy", "method": {"name": "r²SCAN", "program": "dft", "known_error": "On alloys and other crystals with few anions or none in our tests, it missed measured formation enthalpies by 0.05 eV per atom and volumes by 1.5% on average. Its competing phases and elements may have used one too. Put on one zero, their energies agreed within 0.13 meV per atom in nine of ten, but about one magnetic run in fifty ended in another state."}, "notes": ["A learned potential took the relaxation's first steps, and DFT finished it. No distortion of lower symmetry was looked for, except any that an order of spins or orbitals brings, so the crystal may be unstable against one.", "The hull is built from a list of measured and predicted phases of these elements, in the same method. Most of those were relaxed by a learned potential and then loosely by DFT, which in a few left the potential's cell as it was.", "In our tests the cohesive energies of 22 transition metals missed by 0.4 eV per atom on average, and a compound carries its elements' errors in proportion.", "The states at the Fermi level are averaged over about 0.1 eV.", "A label such as Mg1 counts that element's sites, in the structure's order.", "The formation energy is relative to hcp Y (ferromagnetic in r²SCAN, unlike the real metal; the moments lower that metal by about 40 meV per Y atom), hcp Mg and hcp Zn.", "Our list of phases has no other structure of this formula, so none was compared."], "structure": {"cell": {"a": 9.681, "c": 5.472}, "sites": [["Y", "2a", 0, 0, 0], ["Mg", "8i", 0.3463, 0, 0], ["Mg", "8j", 0.2863, 0.5, 0], ["Zn", "8f", 0.25, 0.25, 0.25]], "relaxed_in": "r²SCAN", "before_relaxation": {"source": "a calculated one from the Alexandria database", "space_group": "I4/mmm", "cell": {"a": 9.685, "c": 5.595}, "sites": [["Y", "2a", 0, 0, 0], ["Mg", "8i", 0.3453, 0, 0], ["Mg", "8j", 0.286, 0.5, 0], ["Zn", "8f", 0.25, 0.25, 0.25]]}}, "values": {"formation_energy_eV_per_atom": -0.144, "energy_above_hull_meV_per_atom": 7, "cohesive_energy_eV_per_atom": 1.97, "band_gap_eV": 0.0, "states_at_fermi_level_per_eV_per_atom": 0.31, "unenhanced_sommerfeld_coefficient_mJ_per_K2_per_mol_of_atoms": 0.73, "density_g_per_cm3": 3.53, "volume_Å3_per_atom": 19.73, "magnetic_order": "none", "dimensions_of_bonding": 3, "is_polar": false, "nearest_neighbours_Å": {"Zn–Zn": 2.74, "Mg–Zn": 2.8, "Y–Mg": 3.35}, "neighbours": {"Y": "12 Mg (4 at 3.35 and 8 at 3.43 Å) and 8 Zn at 3.69 Å", "Mg1": "4 Zn at 2.93 Å, 9 Mg at 2.98 to 3.45 Å and 1 Y at 3.35 Å", "Mg2": "4 Zn at 2.80 Å, 6 Mg (2 at 2.93, 2 at 3.02 and 2 at 3.15 Å) and 2 Y at 3.43 Å [distorted icosahedron]", "Zn": "2 Zn at 2.74 Å, 8 Mg (4 at 2.80 and 4 at 2.93 Å) and 2 Y at 3.69 Å [icosahedron]"}, "lowest_mixture_of_other_formulas": [{"formula": "Mg", "share_of_atoms": 0.538}, {"formula": "YMgZn5", "space_group": "Pnma", "share_of_atoms": 0.359, "formation_energy_eV_per_atom": -0.318, "structure_is_by_analogy": true}, {"formula": "YMgZn2", "space_group": "Fm-3m", "share_of_atoms": 0.103, "formation_energy_eV_per_atom": -0.361, "structure_is_from": "the Materials Project"}], "energy_above_that_mixture_meV_per_atom": 7}, "notes_on_the_results": {"notes": ["The relaxed crystal is itself among the listed phases, one from Alexandria.", "No lower state came from starting with parallel or opposed spins."]}, "run_times": {"relaxation_and_ground_state": ["The learned potential PET-MAD, first guess at the structure, which DFT may not use (13 atoms): 20 s on 4 vCPUs (AMD EPYC).", "r²SCAN single point, 7 runs (13 atoms): from 11 s (160 k-points, light settings) to 22 s (360 k-points) on 4 vCPUs (AMD EPYC), summing to 2.0 min.", "r²SCAN single point, 3 runs (26 atoms, spin-polarised, light settings): from 11 s (80 k-points) to 18 s (96 k-points) on 16 vCPUs (AMD EPYC), summing to 44 s.", "r²SCAN relaxation (13 atoms, 160 k-points, 4 steps): 9 s on 16 vCPUs (AMD EPYC).", "r²SCAN single point with band energies (13 atoms, 160 k-points, bands at 94 k-points): 11 s on 16 vCPUs (AMD EPYC).", "Together these used 26 vCPU-minutes."]}}